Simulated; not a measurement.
{"formula": "SbAsO3", "space_group": "P2_1/c", "property": "point defect", "of": {"defect": "Ge on As's site"}, "method": {"name": "HSE06 supercell at one k-point, with the atoms held where r²SCAN+rVV10 left them after a search in PBEsol, and corrected for its size", "program": "VASP 6.6.1, with our DFT code for the band gap and the permittivities, and pydefect 0.10.1 for the correction", "known_error": "Twenty donors' levels were 0.13 eV from measured ones on average, but the eight deeper than 0.1 eV were 0.3 off and the worst 1.2."}, "notes": ["Charges from +1 to −1 were calculated, in a supercell of 80 atoms whose images lie 10.2 Å apart. There, at one mean-value k-point, away from Γ, VASP relaxed nine defect structures with PBEsol, and then, with r²SCAN+rVV10, the best at each charge that the defect held. A relaxation stops, often at its first step in the second functional, once it is predicted to gain under 4 meV more in the first or 8 meV in the second, and that gain is counted. One that runs out of steps may have up to 50 meV left. The size correction (after Kumagai and Oba) uses a static permittivity of 7.3 to 11.3 by axis.", "Only the nearest neighbours are listed, so longer bonds may be left out.", "The remaining notes are on the crystal's structure and ground state.", "The gap in r²SCAN+rVV10 is typically 20 to 30% too narrow, by our tests."], "caution": "Some of these results are doubtful; see the notes after them.", "values": {"host_band_gap_eV": 4.5, "stable_charges": [1, -1], "transition_levels": [{"charges": "+1/-1", "above_valence_band_eV": 1.97, "below_conduction_band_eV": 2.53}]}, "structure": {"cell": {"a": 4.553, "b": 13, "c": 6.735, "beta": 127.26}, "sites": [["Sb", "4e", 0.1846, 0.1444, 0.1772], ["As", "4e", 0.2801, 0.094, 0.7442], ["O", "4e", 0.0162, 0.5935, 0.6658], ["O", "4e", 0.1369, 0.2102, 0.5687], ["O", "4e", 0.3452, 0.6396, 0.4526]], "relaxed_in": "r²SCAN+rVV10", "starting_structure": "a measured one from the Crystallography Open Database"}, "ground_state": {"method": "r²SCAN+rVV10", "program": "our DFT code", "energy_above_hull_meV_per_atom": 0, "magnetic_order": "none"}, "notes_on_the_results": {"notes": ["VASP then ran HSE06 on three of the defect's structures and on the perfect cell, with the atoms held. Those are the states that were stable in r²SCAN or might become so, and the hybrid hasn't tested any other charge. The valence-band top is the perfect cell's highest level, moved by r²SCAN's step from its k-point to the true top, and the gap of 4.5 eV is HSE06's by our DFT code. These values leave out spin–orbit coupling, which narrows the ground state's gap by 0.03 eV.", "As the Fermi level rises through the gap, the defect's charge goes from +1 to −1. (+1/−1) lies 1.97 eV above the valence-band top and 2.53 eV below the conduction-band bottom. It takes more than one electron at once (negative U), and there the charge 0 lies 0.14 eV higher.", "Counting from the valence-band top, the study from r²SCAN+rVV10's energies, in the same gap, has (+1/−1) at 1.80 eV.", "At a charge of −1, it has 3 O at 1.90 Å, where As had 3 O at 1.79 Å. At a charge of +1, it has 4 O at 1.74 to 1.87 Å, where As had 3 O at 1.79 Å, and lies 1.4 Å off the site, and one Sb atom has moved 0.8 Å off its site.", "HSE06 often makes so wide a gap too narrow, by a few tenths of an eV or, in the widest, by over 2 eV, so levels may lie further from one edge or both than is given, and one just inside the true gap may be missed."]}, "run_times": {"this_property": ["Our DFT code, r²SCAN single point (20 atoms, 30 k-points): 13 s on 4 vCPUs (AMD EPYC).", "Our DFT code, r²SCAN single point (20 atoms, 112 k-points): 9 s on 16 vCPUs (AMD EPYC).", "Our DFT code, r²SCAN single point with band energies, 2 runs (20 atoms, 30 k-points): 9 s (bands at 48 k-points) and 10 s (bands at 83 k-points) on 16 vCPUs (AMD EPYC).", "Our DFT code, r²SCAN single point with band energies, 2 runs (20 atoms): 17 s (30 k-points, bands at 20 k-points) and 18 s (72 k-points, bands at 4 k-points) on 4 vCPUs (AMD EPYC).", "Our DFT code, HSE06 single point with band energies (20 atoms, 16 k-points, bands at 3 k-points): 73 s on 16 vCPUs (AMD EPYC).", "Our DFT code, r²SCAN DFPT Γ-point phonons, permittivity and Born charges with their ground state (20 atoms, 30 k-points, further k-points of its own for the field's response): 62 s on 16 vCPUs (AMD EPYC).", "pydefect, finite-size charge corrections, 10 runs: 2 to 3 s each on 4 vCPUs (AMD EPYC), summing to 21 s.", "Its runs, timed or not, include those on the perfect crystal, and the semilocal search for the defect's structures."]}}